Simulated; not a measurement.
{"what": "the Si 2p and O 1s XPS lines at a defect", "defect": "a vacancy of O", "place": "2.2 Å into the amorphous SiO₂ from interface 1, the upper (001) face of Si under SiO₂", "stack": "Hf₀.₅Zr₀.₅O₂/SiO₂ on Si(001)", "series": ["XPS lines: the vacancy at site 220 in a stack of HfO₂/SiO₂ on Si(001), and in stacks of the same bonding, by the high-κ layer's share of Zr"], "model": "The clean cell has 289 atoms and is 10.9 × 10.9 Å in the plane. It repeats 16 Å of Si, 6 Å of amorphous SiO₂, 10 Å of amorphous Hf₀.₅Zr₀.₅O₂ and 6 Å of amorphous SiO₂, with no vacuum. The cell is a periodic stack of 16 Å of Si(001), at its own r²SCAN lattice in the plane, and 10 Å of amorphous Hf₀.₅Zr₀.₅O₂, of about 7.5 g/cm³, with 6 Å of amorphous SiO₂ between them on each side. The channel's two faces have 24 Si–O and 4 Si–H bonds, and 2 Si–Si between their own atoms. The film has just enough oxygen to close every shell. The learned potentials NEP89 and PET-MAD melted the film and cooled it over about 160 ps, with restraints that kept the faces' chosen bonds, the layers and a small dipole, and kept it from crystallising. It was chosen from several such quenches for a clean gap and a weak field in the channel, in r²SCAN, as HfO₂/SiO₂ on Si(001), whose elements were then changed. r²SCAN made and undid 12 defects in it, to let it settle, and relaxed its atoms and its period. A real interface has many local structures, and this is only one model.", "method": "XPS binding energies by ΔSCF in VASP 6.6.1, with plane waves to 420 eV and PAW potentials, in the screened hybrid HSE06, the meta-GGA r²SCAN and the GGA PBEsol, each self-consistent. A binding energy is the total energy with one core electron taken from one atom, less the ground state's, with the atoms held. The valence electrons relax about the hole. The hole is spherical and has no spin, and the other core electrons are frozen, so there are no multiplets, spin–orbit splittings, satellites or widths. The structures were relaxed beforehand in our DFT code's HSE06. The runs have the one k-point (¼, ¼, ¼). The electron leaves the cell, and the hole's periodic images are removed by this study's own solution of Komsa and Pasquarello's model, with the layers' calculated optical permittivities. That leaves a lone hole at its nearest interface, with the thick layer on each side going on for ever, and with any layer of under 8.5 Å between them as it is. No layer has free carriers. The defect has the lowest form that a search found near its site, from starts that were built by rule or proposed by learned potentials. It's named as it was built, and its bonds show what it became. Only a few of the added and near atoms have a hole. Most near ones were picked for a bond to an added atom or for the largest change of their potential in our DFT code, so they aren't typical. Each charge has the spin that a search for lower electronic states found in our DFT code, and keeps it with the hole. Of the charges that stayed at the defect, those given are up to three that HSE06 has lowest as the Fermi level crosses the gap of Si, with the one at its top, and the neutral one of a bare O vacancy. None under −4 was tried, and those over +4 only for some impurities and added protons. The defect's own images are removed by that model too, with static permittivities, and its cell is lined up with the clean stack at the far atoms. The PAW files are H, Hf_sv_GW, O, Si_GW and Zr_sv. VASP's warning from BRMIX comes once, as a charged cell's run starts from neutral atoms' densities, and is harmless there. Where mixing didn't settle, a run went on by direct minimisation, and any error from FEXCP is that first try's.", "known_errors": "Against measurements, this study's HSE06 values (r²SCAN's at metals) were off on average by 0.32 eV (28.4%) in 55 shifts of atoms at interfaces or defects (with the right sign in 50 of the 51 of 0.3 eV or more), 0.33 eV (12.1%) in 16 shifts between layers (with the right sign in 16 of the 16 of 0.3 eV or more) and 0.42 eV (42% of a typical shift of 1 eV) in 38 lines counted from another element's or from a metal's Fermi level. Our marks are 25% with nine right signs in ten for each of the first two groups, and 0.5 eV for the third. By those, the first misses. Without GeO₂'s values, whose miss led us to change Ge's PAW file, the first group was 0.29 eV (26.6%) off, and the first misses. 49 more measured values have no calculated one. A measured peak's assignment to a bonding is itself often inferred, and some were measured on another shell, as Ga's and Ge's 3d. Of the shifts in the first two groups, Si's 36 were 0.20 eV (10.8%) off; O's 12 were 0.50 eV (32.1%) off. As a test of the frozen core, HSE06's shifts between gas molecules were set against all-electron ΔSCF in PySCF: Si 2p was, on average over 5 shifts, 0.26 eV (12%) too large; O 1s was, on average over 15 shifts, 0.02 eV (1%) off. In r²SCAN, a cell of twice the area moved six shifts in three clean stacks by up to 0.04 eV (4% of a shift of 1 eV), and a 4 × 4 mesh of k-points by up to 0.01. A shift between two layers includes this model's interface dipole. Its error can only be judged from the band offsets, which have the functional's own error too. In our DFT code's HSE06 its barrier for holes from Si into amorphous SiO₂, as a mean over its interfaces, is 0.60 eV (13%) under the median of 4 laboratories' measurements. Over this study's defects the size checks average 0.02, 0.03 and 0.07 eV at charges 0, ±1 and ±2 (about 9, 3 and 6% of the initial-state changes), though far-reaching forms have none. At ±3 and ±4, where few have one, the correction for the defect's images averages 0.4 eV (25%). No higher charge has one, so those are the least sure. ", "notes": ["A hole and its periodic images can pull an empty level under the filled ones, and the lowest state then has electrons in that level, which sudden photoemission need not put there. Where that happened or was likely, or the run didn't settle, the value is instead that of the state which direct minimisation reaches from the ground state's orbitals, with no empty bands, of which VASP warns. That is so in HSE06, r²SCAN and PBEsol for O270 in the clean stack, and in r²SCAN and PBEsol for O196 in the clean stack and O142 in the clean stack."], "conventions": "A shift is positive where the binding energy is higher, and counts from a layer's mean line in the clean stack: Si 2p from that of the Si and O 1s from that of the amorphous SiO₂ between interfaces 1 and 2. A mean line is that of the layer's regular inner atoms, with their mean initial state and the mean screening of up to three of them. A shift's initial-state part is that of the core's Kohn–Sham level in the ground state, and its final-state part is the rest, which comes from how the hole is screened. Each binding energy is calculated as a difference from the same line in a gas, and put on an absolute scale by the measured Si 2p at 107.3 eV in SiH₄ (as given in Ozaki, arXiv:1607.05544, 2016) and O 1s at 539.9 eV in H₂O (as given in Huang, J. Chem. Theory Comput., 20, 7990, 2024). A shift uses no measured value. The valence edge of Si is its bulk's, at the layer's middle in the clean stack, in each functional's own bands, and a crystal's includes spin–orbit coupling. Its distance from this cell's last filled level is our DFT code's, with r²SCAN's for PBEsol. A measurement from the Fermi level is higher by that level's height over the edge. An IAO charge is an atom's charge in our DFT code's intrinsic atomic orbitals, in HSE06, without the hole. Atoms keep their numbers in the clean stack. A depth counts from the plane that divides two layers, which an interface's own atoms can lie on either side of. Interface 1 is the upper (001) face of Si under SiO₂. Interface 2 is the first interface of SiO₂ with Hf₀.₅Zr₀.₅O₂. Interface 3 is the second interface of SiO₂ with Hf₀.₅Zr₀.₅O₂. Interface 4 is the lower (001) face of Si under SiO₂. Added atoms follow the last. A change is an atom's binding energy with the defect, less its own in the clean stack. Places in Å count from the defect's centre, with z across the layers. A size check is what a cell of twice the area, relaxed again, would add to a line's initial-state part, going by the potential at that atom in our DFT code's HSE06. The values don't include it.", "mean_lines_of_the_clean_stack": [{"line": "Si 2p", "layer": "Si", "inner_atoms": 64, "of_which_a_hole_counts_in_the_mean": 1, "shift_eV": "the zero", "Si 2p binding energy from the valence edge of Si, eV": {"HSE06": 99.13, "r²SCAN": 99.28, "PBEsol": 99.59}, "standard_deviation_of_their_initial_state_shifts_in_PBEsol_eV": 0.07, "slope_of_the_layer's_initial_state_shifts_along_z_in_PBEsol_eV_per_nm": 0.03, "part of the line that is screening by the other layers, in the continuum model, eV": 0.02}, {"line": "Si 2p", "layer": "amorphous SiO₂ between interfaces 1 and 2", "inner_atoms": 9, "of_which_a_hole_counts_in_the_mean": 3, "shift_eV": {"HSE06": 3.72, "r²SCAN": 3.81, "PBEsol": 3.43}, "Si 2p binding energy from the valence edge of Si, eV": {"HSE06": 102.85, "r²SCAN": 103.09, "PBEsol": 103.02}, "standard_deviation_of_their_initial_state_shifts_in_PBEsol_eV": 0.22, "slope_of_the_layer's_initial_state_shifts_along_z_in_PBEsol_eV_per_nm": -0.39, "part of the line that is screening by the other layers, in the continuum model, eV": -0.54}, {"line": "O 1s", "layer": "amorphous SiO₂ between interfaces 1 and 2", "inner_atoms": 14, "of_which_a_hole_counts_in_the_mean": 3, "shift_eV": "the zero", "O 1s binding energy from the valence edge of Si, eV": {"HSE06": 531.98, "r²SCAN": 532.29, "PBEsol": 532.45}, "standard_deviation_of_their_initial_state_shifts_in_PBEsol_eV": 0.16, "slope_of_the_layer's_initial_state_shifts_along_z_in_PBEsol_eV_per_nm": -0.39, "part of the line that is screening by the other layers, in the continuum model, eV": -0.53}, {"line": "O 1s", "layer": "amorphous Hf₀.₅Zr₀.₅O₂", "inner_atoms": 27, "of_which_a_hole_counts_in_the_mean": 3, "shift_eV": {"HSE06": -1.46, "r²SCAN": -1.52, "PBEsol": -1.44}, "O 1s binding energy from the valence edge of Si, eV": {"HSE06": 530.52, "r²SCAN": 530.77, "PBEsol": 531.01}, "standard_deviation_of_their_initial_state_shifts_in_PBEsol_eV": 0.22, "slope_of_the_layer's_initial_state_shifts_along_z_in_PBEsol_eV_per_nm": 0.14, "part of the line that is screening by the other layers, in the continuum model, eV": 0.01}, {"line": "Si 2p", "layer": "amorphous SiO₂ between interfaces 3 and 4", "inner_atoms": 8, "of_which_a_hole_counts_in_the_mean": 3, "shift_eV": {"HSE06": 3.92, "r²SCAN": 4.01, "PBEsol": 3.6}, "Si 2p binding energy from the valence edge of Si, eV": {"HSE06": 103.05, "r²SCAN": 103.29, "PBEsol": 103.19}, "standard_deviation_of_their_initial_state_shifts_in_PBEsol_eV": 0.53, "slope_of_the_layer's_initial_state_shifts_along_z_in_PBEsol_eV_per_nm": -0.11, "part of the line that is screening by the other layers, in the continuum model, eV": -0.56}, {"line": "O 1s", "layer": "amorphous SiO₂ between interfaces 3 and 4", "inner_atoms": 16, "of_which_a_hole_counts_in_the_mean": 3, "shift_eV": {"HSE06": 0.0, "r²SCAN": -0.01, "PBEsol": -0.03}, "O 1s binding energy from the valence edge of Si, eV": {"HSE06": 531.97, "r²SCAN": 532.28, "PBEsol": 532.43}, "standard_deviation_of_their_initial_state_shifts_in_PBEsol_eV": 0.32, "slope_of_the_layer's_initial_state_shifts_along_z_in_PBEsol_eV_per_nm": -0.11, "part of the line that is screening by the other layers, in the continuum model, eV": -0.56}], "the_same_atoms_in_the_clean_stack": [{"atom": "Si160", "place": "2.4 Å into the amorphous SiO₂ from interface 1", "bonds_angstrom": {"O106": 1.607, "O220": 1.614, "O169": 1.619, "O236": 1.63}, "iao_charge": 1.84, "Si 2p shift, eV": {"HSE06": 3.74, "r²SCAN": 3.83, "PBEsol": 3.45}, "parts_of_PBEsol's_shift_eV": {"initial_state": 1.45, "final_state": 2.0}}, {"atom": "Si251", "place": "2.3 Å into the amorphous SiO₂ from interface 1", "bonds_angstrom": {"O289": 1.599, "O105": 1.617, "O220": 1.618, "O237": 1.633}, "iao_charge": 1.84, "Si 2p shift, eV": {"HSE06": 3.84, "r²SCAN": 3.93, "PBEsol": 3.54}, "parts_of_PBEsol's_shift_eV": {"initial_state": 1.54, "final_state": 2.0}}, {"atom": "O236", "place": "2.9 Å into the amorphous SiO₂ from interface 1", "bonds_angstrom": {"Si160": 1.63, "Si119": 1.634}, "bond_angles_degrees": [135], "iao_charge": -0.92, "O 1s shift, eV": {"HSE06": -0.01, "r²SCAN": -0.01, "PBEsol": 0.0}, "parts_of_PBEsol's_shift_eV": {"initial_state": -0.03, "final_state": 0.03}}], "with_the_defect": [{"charge": "0", "net_spin_moment_mu_B": 0, "Fermi levels at which our DFT code's HSE06 has it lowest of the charges that stayed at the defect, in eV over the valence edge of Si where that layer comes nearest, in a gap of 1.13 eV": [0.0, 1.13], "place": "2.2 Å into the amorphous SiO₂ from interface 1", "new_bonds_angstrom": {"Si160–Si251": 2.51}, "atoms_with_a_hole": [{"atom": "Si160", "which": "1.2 Å from the defect's centre", "place": "2.4 Å into the amorphous SiO₂ from interface 1", "bonds_angstrom": {"O106": 1.615, "O169": 1.632, "O236": 1.664, "Si251": 2.511}, "iao_charge": 1.39, "Si 2p shift, eV": {"HSE06": 3.07, "r²SCAN": 3.09, "PBEsol": 2.74}, "parts_of_PBEsol's_shift_eV": {"initial_state": 1.34, "final_state": 1.4}, "change_eV": {"HSE06": -0.68, "r²SCAN": -0.74, "PBEsol": -0.7}, "parts_of_PBEsol's_change_eV": {"initial_state": -0.11, "final_state": -0.59}, "size_check_eV": -0.04}, {"atom": "Si251", "which": "1.4 Å from the defect's centre", "place": "2.4 Å into the amorphous SiO₂ from interface 1", "bonds_angstrom": {"O289": 1.619, "O105": 1.633, "O237": 1.67, "Si160": 2.511}, "iao_charge": 1.38, "Si 2p shift, eV": {"HSE06": 3.17, "r²SCAN": 3.21, "PBEsol": 2.89}, "parts_of_PBEsol's_shift_eV": {"initial_state": 1.45, "final_state": 1.44}, "change_eV": {"HSE06": -0.66, "r²SCAN": -0.72, "PBEsol": -0.64}, "parts_of_PBEsol's_change_eV": {"initial_state": -0.09, "final_state": -0.55}, "size_check_eV": -0.05}, {"atom": "O236", "which": "2.6 Å from the defect's centre", "place": "2.9 Å into the amorphous SiO₂ from interface 1", "bonds_angstrom": {"Si119": 1.647, "Si160": 1.664}, "bond_angles_degrees": [139], "iao_charge": -0.91, "O 1s shift, eV": {"HSE06": -0.39, "r²SCAN": -0.4, "PBEsol": -0.38}, "parts_of_PBEsol's_shift_eV": {"initial_state": -0.11, "final_state": -0.27}, "change_eV": {"HSE06": -0.38, "r²SCAN": -0.39, "PBEsol": -0.38}, "parts_of_PBEsol's_change_eV": {"initial_state": -0.08, "final_state": -0.3}, "size_check_eV": 0.04}], "near_atoms_angstrom": {"Si160": [-0.88, 0.79, 0.24], "Si251": [1.21, -0.61, 0.18], "O106": [-1.06, 1.46, -1.22], "O105": [1.43, -1.13, -1.35], "O289": [0.8, -1.86, 1.13], "O169": [-0.39, 1.86, 1.36], "O236": [-2.44, 0.44, 0.69], "O237": [2.71, -0.03, 0.59], "Si282": [-0.08, 1.66, 2.93], "Si95": [-0.54, 2.1, -2.62], "Si94": [2.19, -0.56, -2.69], "O190": [1.35, 1.04, 3.31], "O101": [-3.45, -0.23, -1.52], "Si119": [-3.81, -0.21, 0.06], "O127": [-1.19, 0.65, 3.58], "Si138": [0.99, -2.89, 2.36], "O99": [0.59, 3.18, -2.15]}, "PBEsol's initial-state changes of the near atoms' lines, with no hole, eV": {"Si160 2p": -0.11, "Si251 2p": -0.09, "O106 1s": 0.02, "O105 1s": 0.1, "O289 1s": 0.12, "O169 1s": 0.02, "O236 1s": -0.08, "O237 1s": -0.04, "Si282 2p": -0.04, "Si95 2p": -0.02, "Si94 2p": 0.06, "O190 1s": 0.0, "O101 1s": -0.06, "Si119 2p": 0.08, "O127 1s": -0.01, "Si138 2p": 0.06, "O99 1s": 0.0}}], "agreement_of_the_functionals_on_the_changes": {"margin": 0.1, "all methods": {"on_each_atom's_sign": {"agree": 3, "disagree": 0}, "on_each_pair's_order": {"agree": 2, "disagree": 0, "too_close_to_tell": 1}}, "r²SCAN against HSE06": {"on_each_atom's_sign": {"agree": 3, "disagree": 0}, "on_each_pair's_order": {"agree": 2, "disagree": 0, "too_close_to_tell": 1}, "mean_difference": -0.0433, "mean_absolute_difference_as_percent_of_the_mean_size": 7.6, "mean_absolute_difference_in_changes_between_atoms_as_percent_of_their_mean_size": 16.7}, "PBEsol against HSE06": {"on_each_atom's_sign": {"agree": 3, "disagree": 0}, "on_each_pair's_order": {"agree": 2, "disagree": 0, "too_close_to_tell": 1}, "mean_difference": 0.0, "mean_absolute_difference_as_percent_of_the_mean_size": 2.3, "mean_absolute_difference_in_changes_between_atoms_as_percent_of_their_mean_size": 13.3}}, "median minutes for one hole on 32 CPUs, with each functional starting from the last one's orbitals": {"PBEsol": 7.0, "r²SCAN": 7.7, "HSE06": 54.9}, "run_times": ["single points of the ground state in VASP, in PBEsol, then r²SCAN, then HSE06, 2 runs (288 to 289 atoms): 4,074 to 6,890 s each on 32 vCPUs (AMD EPYC).", "single points with a core hole in VASP, in PBEsol, then r²SCAN, then HSE06, 22 runs (288 to 289 atoms): 2,999 to 9,223 s each on 32 vCPUs (AMD EPYC, Intel Xeon).", "single points with a core hole and no empty bands in VASP, from PBEsol's ground state, in PBEsol, then r²SCAN, then HSE06 (289 atoms): 13,271 s on 32 vCPUs (AMD EPYC).", "single points with a core hole and no empty bands in VASP, from PBEsol's ground state, in PBEsol, then r²SCAN, 2 runs (289 atoms): 1,214 to 1,228 s each on 32 vCPUs (AMD EPYC)."]}